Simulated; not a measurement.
{"material": "PdSi on 6H-SiC(0001)", "family": "contacts to silicon carbide", "design": {"semiconductor": "6H-SiC", "face": "(0001)", "contact": "PdSi"}, "name": "PdSi on 6H-SiC(0001)", "semiconductor": "6H-SiC", "semiconductor_face": "(0001)", "contact": "PdSi", "contact_structure": "MnP type", "contact_space_group": "Pnma", "spin": "none, so any magnetic order is left out", "terminating_element": null, "segregated_element": null, "method": "Periodic cells of alternating semiconductor and contact, each with two interfaces and its own orientation of the contact, which takes the strain. The learned potential PET-MAD chose each cell's endings and arrangement. Our DFT code then relaxed all but the semiconductor's middle in r²SCAN (PAW, 480 eV). A barrier joins r²SCAN's Fermi level to the bulk's HSE06 band edges through the electrostatic potential in that middle, with spin–orbit coupling in the valence edge. It is the named face's, and the interface energy is the mean of that face's and the opposite one's. The interface energy is against the bulk semiconductor and the strained contact, whose strain energy is the learned potential's, at the chemical potentials given, which are in the middle of any range that is left free, and against the pure element for any added atoms. That with no reservoir has each cell at the potentials that favour it least, of those that the two crystals allow. A relaxation has settled once its forces are under 0.12 eV/Å and the next step promises under 0.03 eV, or once they are under 0.35 eV/Å and two steps have gained under 0.03 eV.", "check_against_measurements": {"summary": "This method failed its comparison with measurements on such contacts. Against 8 published barriers of cleanly laid or reacted contacts on bare 6H-SiC, it was 0.39 eV off (root mean square), and 0.18 eV too high on average. Seven more, on oxygen-covered 3C-SiC, were 0.71 eV too low. Over all 15, the difference between two contacts was 0.51 eV off, which is worse than the 0.41 eV of predicting none, and had the right sign in only 12 of 23 pairs that differ by 0.2 eV or more. Most compounds, and interface energies, are unchecked. The calculated gaps are 0.11 to 0.14 eV under the measured ones in Hara's thesis (Kyoto University). So these values are this method's, and aren't known to be a real contact's.", "properties": {}}, "notes": ["on this polar face the barrier is rough, as the potential's slope in the semiconductor's middle is followed in a straight line to the face", "every interface is clean and at 0 K; the search lets the outer 3 to 4 Å of each crystal mix, which for a reactive metal can take up most or all of the contact, as that may be only 11 Å thick", "the search is short and can miss the lowest arrangement, and the barriers have no image lowering or band bending", "the k-mesh is shifted to leave out the zone's centre, so states at a band's very edge aren't sampled; a negative barrier means that the Fermi level lies in the band, and its size is rough", "VASP supplied the band edges' small steps from the k-mesh to the true extrema, and the spin–orbit shift", "the search could add or remove outer atoms, so the element that meets the contact needn't be the one that usually ends this face"], "electron_barrier_eV": 1.41, "hole_barrier_eV": 1.5, "hse06_band_gap_eV": 2.91, "interface_energy_J_per_m2": 1.53, "interface_energy_with_no_reservoir_J_per_m2": 1.55, "values_are": "means over the cells", "cells_without_a_result": 0, "barrier_standard_error_eV": 0.19, "barrier_standard_error_is": "from the 0.27 eV by which such a contact's cells usually scatter", "chemical_potentials_against_the_elements_eV": {"Si": -0.36, "C": -0.36, "Pd": -0.67}, "cells": [{"contact_face": "(010)", "contact_strains_percent": [0.4, -4.5], "area_angstrom2": 32.8, "formula": "C36Pd16Si52", "electron_barrier_eV": 1.34, "hole_barrier_eV": 1.57, "interface_energy_J_per_m2": 1.33, "rough_electron_barrier_at_the_opposite_face_eV": 2.11, "k_mesh": [6, 4, 1], "largest_force_eV_per_angstrom": 0.086, "relaxation_settled": true, "thickest_mixed_layer_angstrom": 0.0, "contact_atoms": 32, "contact_atoms_over_3.6_angstrom_from_the_semiconductors": 24, "structure_from_the_learned_potential": {"lattice_angstrom": [[0.0, 5.329, 0.0], [-6.153, 0.0, 0.0], [1.547, 2.479, 37.141]], "species": ["Si", "Si", "Pd", "Pd", "Pd", "Pd", "Si", "Si", "C", "C", "C", "C", "Si", "Si", "Si", "Si", "C", "C", "C", "C", "Si", "Si", "Si", "Si", "C", "C", "C", "C", "Si", "Si", "Si", "Si", "C", "C", "C", "C", "Si", "Si", "Si", "Si", "C", "C", "C", "C", "Si", "Si", "Si", "Si", "C", "C", "C", "C", "Si", "Si", "Si", "Si", "C", "C", "C", "C", "Si", "Si", "Si", "Si", "C", "C", "C", "C", "Si", "Si", "Si", "Si", "C", "C", "C", "C", "Si", "Si", "Si", "Si", "Si", "Si", "Pd", "Pd", "Pd", "Pd", "Si", "Si", "Pd", "Pd", "Si", "Si", "Si", "Si", "Pd", "Pd", "Pd", "Pd", "Si", "Si", "Si", "Si", "Pd", "Pd"], "cartesian_positions_angstrom": [[-1.176, 5.044, -13.98], [-3.44, 2.381, -13.983], [-5.728, 1.557, -13.942], [-5.041, 4.222, -13.946], [-1.923, 1.374, -12.454], [-2.698, 4.038, -12.452], [-0.381, 3.248, -12.217], [-4.236, 0.582, -12.215], [-6.155, 3.535, -10.4], [-4.617, 0.87, -10.398], [-1.537, 0.898, -10.327], [-3.079, 3.562, -10.326], [-1.558, 4.455, -9.784], [-3.06, 1.79, -9.784], [-0.009, 1.75, -9.785], [-4.608, 4.413, -9.785], [-6.144, 1.774, -7.874], [-4.626, 4.439, -7.875], [-1.531, 4.442, -7.865], [-3.086, 1.776, -7.865], [-3.079, 5.327, -7.251], [-1.539, 2.663, -7.252], [-0.001, -0.0, -7.24], [-4.615, 2.665, -7.241], [-3.079, 5.327, -5.347], [-4.617, 2.666, -5.341], [-0.0, 0.002, -5.34], [-1.538, 2.662, -5.348], [-4.615, 4.441, -4.724], [-0.001, 1.777, -4.724], [-1.54, 4.439, -4.727], [-3.077, 1.775, -4.727], [-4.615, 4.441, -2.831], [0.0, 1.776, -2.831], [-1.538, 4.441, -2.831], [-3.077, 1.776, -2.831], [0.0, 3.553, -2.204], [-1.538, 0.888, -2.204], [-3.077, 3.553, -2.204], [-4.615, 0.888, -2.204], [0.0, 3.553, -0.317], [-1.538, 0.888, -0.317], [-3.077, 3.553, -0.317], [-4.615, 0.888, -0.317], [-3.077, 5.329, 0.314], [-4.615, 2.664, 0.314], [0.0, 0.0, 0.314], [-1.538, 2.664, 0.314], [-3.077, 5.329, 2.206], [-4.615, 2.664, 2.206], [0.0, 0.0, 2.206], [-1.538, 2.664, 2.206], [0.0, 3.553, 2.831], [-1.538, 0.888, 2.831], [-3.077, 3.553, 2.831], [-4.615, 0.888, 2.831], [0.0, 3.551, 4.722], [-1.538, 0.887, 4.721], [-3.076, 3.555, 4.721], [-4.616, 0.891, 4.721], [-4.617, 4.443, 5.344], [-0.003, 1.775, 5.351], [-1.535, 4.44, 5.351], [-3.075, 1.778, 5.344], [-3.075, 1.781, 7.23], [-4.618, 4.445, 7.23], [-1.532, 4.44, 7.247], [-0.007, 1.776, 7.247], [-4.614, 2.668, 7.853], [-3.079, 5.332, 7.853], [-1.546, 2.665, 7.883], [-6.146, 5.33, 7.882], [-4.617, 2.662, 9.73], [-3.078, 5.326, 9.73], [-1.557, 2.668, 9.808], [-6.138, 5.332, 9.807], [-6.15, 1.798, 10.397], [-1.544, 4.463, 10.397], [-3.105, 1.756, 10.422], [-4.589, 4.421, 10.423], [-5.757, 2.23, 12.688], [-1.915, 4.893, 12.693], [-4.243, 4.09, 12.814], [-3.433, 1.426, 12.817], [-1.115, 1.265, 14.43], [-0.403, 3.928, 14.432], [-4.972, 0.432, 14.391], [-2.7, 3.098, 14.393], [-4.222, 4.015, 16.128], [-3.45, 1.351, 16.127], [-5.827, 2.216, 16.177], [-1.845, 4.88, 16.177], [-4.92, 0.412, 17.887], [-2.753, 3.076, 17.888], [-0.376, 3.948, 17.926], [-1.144, 1.285, 17.928], [-4.216, 4.014, 19.651], [-3.457, 1.35, 19.65], [-5.827, 2.223, 19.688], [-1.845, 4.885, 19.689], [-4.915, 0.422, 21.407], [-2.76, 3.086, 21.408], [-0.363, 3.949, 21.44], [-1.157, 1.286, 21.438]]}, "structure_relaxed_in_r2scan": {"lattice_angstrom": [[0.0, 5.329, 0.0], [-6.153, 0.0, 0.0], [1.547, 2.488, 37.209]], "species": ["Si", "Si", "Pd", "Pd", "Pd", "Pd", "Si", "Si", "C", "C", "C", "C", "Si", "Si", "Si", "Si", "C", "C", "C", "C", "Si", "Si", "Si", "Si", "C", "C", "C", "C", "Si", "Si", "Si", "Si", "C", "C", "C", "C", "Si", "Si", "Si", "Si", "C", "C", "C", "C", "Si", "Si", "Si", "Si", "C", "C", "C", "C", "Si", "Si", "Si", "Si", "C", "C", "C", "C", "Si", "Si", "Si", "Si", "C", "C", "C", "C", "Si", "Si", "Si", "Si", "C", "C", "C", "C", "Si", "Si", "Si", "Si", "Si", "Si", "Pd", "Pd", "Pd", "Pd", "Si", "Si", "Pd", "Pd", "Si", "Si", "Si", "Si", "Pd", "Pd", "Pd", "Pd", "Si", "Si", "Si", "Si", "Pd", "Pd"], "cartesian_positions_angstrom": [[-1.183, 5.088, -13.975], [-3.434, 2.423, -13.974], [-5.71, 1.584, -13.96], [-5.061, 4.249, -13.96], [-1.917, 1.401, -12.443], [-2.699, 4.065, -12.443], [-0.377, 3.266, -12.208], [-4.24, 0.601, -12.208], [-6.153, 3.528, -10.398], [-4.616, 0.863, -10.398], [-1.538, 0.887, -10.321], [-3.078, 3.551, -10.321], [-1.551, 4.441, -9.765], [-3.065, 1.777, -9.765], [-0.003, 1.748, -9.773], [-4.613, 4.412, -9.774], [-6.146, 1.769, -7.875], [-4.625, 4.433, -7.875], [-1.531, 4.435, -7.864], [-3.084, 1.769, -7.864], [-3.079, 5.321, -7.246], [-1.538, 2.657, -7.246], [-0.0, -0.003, -7.238], [-4.615, 2.66, -7.238], [-3.078, 5.326, -5.348], [-4.616, 2.666, -5.343], [0.001, 0.002, -5.343], [-1.538, 2.662, -5.348], [-4.616, 4.44, -4.72], [-0.0, 1.776, -4.72], [-1.538, 4.438, -4.723], [-3.077, 1.774, -4.723], [-4.615, 4.441, -2.831], [0.0, 1.776, -2.831], [-1.538, 4.441, -2.831], [-3.077, 1.776, -2.831], [0.0, 3.553, -2.204], [-1.538, 0.888, -2.204], [-3.077, 3.553, -2.204], [-4.615, 0.888, -2.204], [0.0, 3.553, -0.317], [-1.538, 0.888, -0.317], [-3.077, 3.553, -0.317], [-4.615, 0.888, -0.317], [-3.077, 5.329, 0.314], [-4.615, 2.664, 0.314], [0.0, 0.0, 0.314], [-1.538, 2.664, 0.314], [-3.077, 5.329, 2.206], [-4.615, 2.664, 2.206], [0.0, 0.0, 2.206], [-1.538, 2.664, 2.206], [0.0, 3.553, 2.831], [-1.538, 0.888, 2.831], [-3.077, 3.553, 2.831], [-4.615, 0.888, 2.831], [0.001, 3.549, 4.723], [-1.538, 0.885, 4.723], [-3.075, 3.553, 4.723], [-4.616, 0.889, 4.724], [-4.616, 4.441, 5.342], [-0.003, 1.774, 5.349], [-1.534, 4.439, 5.349], [-3.075, 1.777, 5.342], [-3.074, 1.775, 7.231], [-4.615, 4.438, 7.231], [-1.531, 4.437, 7.249], [-0.005, 1.773, 7.248], [-4.612, 2.663, 7.853], [-3.078, 5.328, 7.853], [-1.546, 2.662, 7.879], [-6.143, 5.326, 7.879], [-4.612, 2.66, 9.735], [-3.076, 5.325, 9.735], [-1.553, 2.665, 9.805], [-6.134, 5.329, 9.805], [-6.148, 1.793, 10.387], [-1.539, 4.458, 10.388], [-3.099, 1.754, 10.414], [-4.588, 4.418, 10.414], [-5.757, 2.233, 12.66], [-1.926, 4.897, 12.661], [-4.245, 4.079, 12.819], [-3.439, 1.415, 12.819], [-1.099, 1.262, 14.396], [-0.428, 3.926, 14.397], [-4.98, 0.417, 14.369], [-2.701, 3.082, 14.368], [-4.205, 4.026, 16.107], [-3.474, 1.362, 16.106], [-5.855, 2.252, 16.17], [-1.824, 4.916, 16.171], [-4.898, 0.39, 17.887], [-2.78, 3.055, 17.886], [-0.402, 3.966, 17.948], [-1.122, 1.302, 17.946], [-4.19, 4.03, 19.672], [-3.487, 1.365, 19.673], [-5.849, 2.271, 19.719], [-1.828, 4.936, 19.72], [-4.899, 0.417, 21.459], [-2.777, 3.082, 21.458], [-0.388, 3.966, 21.478], [-1.135, 1.301, 21.478]]}}, {"contact_face": "(100)", "contact_strains_percent": [2.9, 0.4], "area_angstrom2": 65.6, "formula": "C64Pd31Si96", "electron_barrier_eV": 1.49, "hole_barrier_eV": 1.42, "interface_energy_J_per_m2": 1.74, "rough_electron_barrier_at_the_opposite_face_eV": 1.0, "k_mesh": [4, 4, 1], "largest_force_eV_per_angstrom": 0.103, "relaxation_settled": true, "thickest_mixed_layer_angstrom": 0.0, "contact_atoms": 55, "contact_atoms_over_3.6_angstrom_from_the_semiconductors": 35, "structure_from_the_learned_potential": {"lattice_angstrom": [[6.153, 0.0, 0.0], [0.0, 10.658, 0.0], [2.117, -1.557, 35.001]], "species": ["Pd", "Pd", "Pd", "Pd", "Pd", "Pd", "Si", "Si", "Si", "Si", "Si", "Si", "Pd", "Pd", "Pd", "Pd", "Pd", "Pd", "Si", "Si", "Si", "Si", "Si", "Si", "Si", "Si", "C", "C", "C", "C", "C", "C", "C", "C", "Si", "Si", "Si", "Si", "Si", "Si", "Si", "Si", "C", "C", "C", "C", "C", "C", "C", "C", "Si", "Si", "Si", "Si", "Si", "Si", "Si", "Si", "C", "C", "C", "C", "C", "C", "C", "C", "Si", "Si", "Si", "Si", "Si", "Si", "Si", "Si", "C", "C", "C", "C", "C", "C", "C", "C", "Si", "Si", "Si", "Si", "Si", "Si", "Si", "Si", "C", "C", "C", "C", "C", "C", "C", "C", "Si", "Si", "Si", "Si", "Si", "Si", "Si", "Si", "C", "C", "C", "C", "C", "C", "C", "C", "Si", "Si", "Si", "Si", "Si", "Si", "Si", "Si", "C", "C", "C", "C", "C", "C", "C", "C", "Si", "Si", "Si", "Si", "Si", "Si", "Si", "Si", "C", "C", "C", "C", "C", "C", "C", "C", "Si", "Si", "Si", "Si", "Si", "Si", "Si", "Si", "Pd", "Pd", "Pd", "Pd", "Pd", "Pd", "Pd", "Si", "Si", "Si", "Si", "Si", "Si", "Pd", "Pd", "Pd", "Pd", "Pd", "Pd", "Si", "Si", "Si", "Si", "Si", "Si", "Pd", "Pd", "Pd", "Pd", "Pd", "Pd", "Si", "Si", "Si", "Si", "Si", "Si"], "cartesian_positions_angstrom": [[3.446, 7.244, -14.283], [5.79, 5.438, -14.211], [5.784, 9.064, -14.148], [3.462, 3.715, -14.102], [3.445, 0.147, -14.087], [5.847, 1.992, -14.0], [0.997, 7.235, -13.378], [1.113, 0.143, -13.185], [1.142, 3.782, -13.14], [4.078, 8.856, -12.431], [4.245, 5.586, -12.424], [3.968, 2.033, -12.365], [2.601, 7.033, -11.676], [5.55, 0.595, -11.411], [2.748, 0.099, -11.378], [0.295, 5.513, -11.34], [0.345, 8.716, -11.332], [2.926, 3.941, -11.286], [4.91, 4.129, -9.845], [2.409, 1.926, -9.845], [4.572, 9.613, -9.795], [1.982, 9.291, -9.712], [5.764, 7.156, -9.71], [6.143, 2.016, -9.673], [1.27, 4.157, -9.66], [3.437, 7.361, -9.569], [3.002, 1.804, -7.965], [4.629, 4.439, -7.944], [1.587, 9.73, -7.906], [4.656, 9.792, -7.887], [0.011, 7.117, -7.856], [1.518, 4.447, -7.841], [6.112, 1.769, -7.812], [3.108, 7.094, -7.764], [3.094, 0.021, -7.289], [4.564, 2.661, -7.274], [0.035, 10.647, -7.27], [3.093, 5.309, -7.264], [6.136, 5.338, -7.232], [1.554, 7.972, -7.211], [1.5, 2.663, -7.195], [4.641, 8.018, -7.176], [0.016, -0.009, -5.365], [3.083, 0.01, -5.378], [1.528, 2.664, -5.325], [-0.01, 5.33, -5.346], [4.591, 2.663, -5.367], [3.079, 5.316, -5.36], [1.538, 7.988, -5.331], [4.623, 8.005, -5.311], [4.622, 9.782, -4.717], [1.548, 9.77, -4.721], [6.14, 1.771, -4.724], [4.608, 4.434, -4.716], [3.07, 1.776, -4.715], [1.536, 4.442, -4.714], [6.156, 7.105, -4.701], [3.08, 7.098, -4.713], [4.615, 9.77, -2.831], [1.538, 9.77, -2.831], [6.153, 1.776, -2.831], [4.615, 4.441, -2.831], [3.077, 1.776, -2.831], [1.538, 4.441, -2.831], [6.153, 7.105, -2.831], [3.077, 7.105, -2.831], [3.077, 8.882, -2.204], [6.153, 8.882, -2.204], [4.615, 0.888, -2.204], [3.077, 3.553, -2.204], [1.538, 0.888, -2.204], [6.153, 3.553, -2.204], [4.615, 6.217, -2.204], [1.538, 6.217, -2.204], [3.077, 8.882, -0.317], [6.153, 8.882, -0.317], [4.615, 0.888, -0.317], [3.077, 3.553, -0.317], [1.538, 0.888, -0.317], [6.153, 3.553, -0.317], [4.615, 6.217, -0.317], [1.538, 6.217, -0.317], [0.0, 0.0, 0.314], [3.077, 0.0, 0.314], [1.538, 2.664, 0.314], [0.0, 5.329, 0.314], [4.615, 2.664, 0.314], [3.077, 5.329, 0.314], [1.538, 7.993, 0.314], [4.615, 7.993, 0.314], [0.0, 0.0, 2.206], [3.077, 0.0, 2.206], [1.538, 2.664, 2.206], [0.0, 5.329, 2.206], [4.615, 2.664, 2.206], [3.077, 5.329, 2.206], [1.538, 7.993, 2.206], [4.615, 7.993, 2.206], [3.077, 8.882, 2.831], [6.153, 8.882, 2.831], [4.615, 0.888, 2.831], [3.077, 3.553, 2.831], [1.538, 0.888, 2.831], [6.153, 3.553, 2.831], [4.615, 6.217, 2.831], [1.538, 6.217, 2.831], [3.078, 8.88, 4.721], [6.156, 8.88, 4.717], [4.614, 0.89, 4.717], [3.079, 3.557, 4.722], [1.537, 0.889, 4.716], [6.154, 3.556, 4.726], [4.616, 6.221, 4.723], [1.539, 6.215, 4.724], [4.618, 9.769, 5.34], [1.539, 9.77, 5.341], [6.152, 1.776, 5.344], [4.616, 4.448, 5.352], [3.073, 1.779, 5.34], [1.542, 4.44, 5.359], [6.156, 7.104, 5.35], [3.074, 7.103, 5.354], [3.068, 1.781, 7.224], [4.623, 9.768, 7.225], [1.541, 9.777, 7.229], [6.145, 1.776, 7.233], [0.006, 7.106, 7.242], [4.618, 4.453, 7.247], [3.07, 7.104, 7.25], [1.545, 4.435, 7.264], [3.086, 10.664, 7.839], [4.604, 2.67, 7.845], [4.617, 7.992, 7.855], [0.002, 10.658, 7.861], [1.536, 8.01, 7.872], [1.528, 2.649, 7.878], [0.009, 5.332, 7.88], [3.082, 5.33, 7.896], [3.111, 10.663, 9.72], [4.587, 2.676, 9.725], [4.615, 7.982, 9.742], [0.002, 10.652, 9.773], [1.528, 8.034, 9.787], [1.507, 2.621, 9.794], [0.027, 5.333, 9.795], [3.093, 5.33, 9.836], [4.62, 9.753, 10.389], [3.076, 7.134, 10.398], [6.082, 1.759, 10.406], [1.574, 9.836, 10.406], [-0.006, 7.125, 10.422], [1.548, 4.393, 10.428], [3.084, 1.758, 10.451], [4.649, 4.416, 10.45], [2.337, 0.289, 12.573], [4.762, 1.756, 12.552], [2.528, 3.6, 12.598], [5.73, 4.278, 12.676], [2.591, 7.614, 12.69], [4.728, 9.522, 12.742], [5.929, 7.084, 12.789], [0.887, 9.277, 13.364], [0.853, 1.98, 13.308], [1.526, 5.615, 13.394], [4.116, 3.825, 14.403], [4.007, 0.395, 14.452], [4.131, 7.523, 14.458], [5.54, 5.668, 15.29], [1.751, 3.907, 15.282], [1.722, 0.357, 15.367], [1.743, 7.508, 15.315], [5.57, 2.099, 15.343], [5.539, 9.308, 15.401], [3.196, 5.689, 16.219], [3.182, 9.257, 16.306], [3.185, 2.116, 16.289], [0.107, 3.897, 17.081], [0.098, 7.463, 17.108], [0.12, 0.354, 17.181], [2.466, 3.875, 18.032], [2.461, 7.472, 18.057], [2.475, 0.331, 18.146], [4.809, 5.671, 18.039], [4.819, 9.233, 18.139], [4.825, 2.121, 18.113], [1.038, 5.678, 18.97], [1.016, 9.239, 19.079], [1.03, 2.104, 19.053], [4.103, 3.885, 19.843], [4.095, 7.483, 19.862], [4.107, 0.378, 19.957]]}, "structure_relaxed_in_r2scan": {"lattice_angstrom": [[6.153, 0.0, 0.0], [0.0, 10.658, 0.0], [2.102, -1.514, 35.029]], "species": ["Pd", "Pd", "Pd", "Pd", "Pd", "Pd", "Si", "Si", "Si", "Si", "Si", "Si", "Pd", "Pd", "Pd", "Pd", "Pd", "Pd", "Si", "Si", "Si", "Si", "Si", "Si", "Si", "Si", "C", "C", "C", "C", "C", "C", "C", "C", "Si", "Si", "Si", "Si", "Si", "Si", "Si", "Si", "C", "C", "C", "C", "C", "C", "C", "C", "Si", "Si", "Si", "Si", "Si", "Si", "Si", "Si", "C", "C", "C", "C", "C", "C", "C", "C", "Si", "Si", "Si", "Si", "Si", "Si", "Si", "Si", "C", "C", "C", "C", "C", "C", "C", "C", "Si", "Si", "Si", "Si", "Si", "Si", "Si", "Si", "C", "C", "C", "C", "C", "C", "C", "C", "Si", "Si", "Si", "Si", "Si", "Si", "Si", "Si", "C", "C", "C", "C", "C", "C", "C", "C", "Si", "Si", "Si", "Si", "Si", "Si", "Si", "Si", "C", "C", "C", "C", "C", "C", "C", "C", "Si", "Si", "Si", "Si", "Si", "Si", "Si", "Si", "C", "C", "C", "C", "C", "C", "C", "C", "Si", "Si", "Si", "Si", "Si", "Si", "Si", "Si", "Pd", "Pd", "Pd", "Pd", "Pd", "Pd", "Pd", "Si", "Si", "Si", "Si", "Si", "Si", "Pd", "Pd", "Pd", "Pd", "Pd", "Pd", "Si", "Si", "Si", "Si", "Si", "Si", "Pd", "Pd", "Pd", "Pd", "Pd", "Pd", "Si", "Si", "Si", "Si", "Si", "Si"], "cartesian_positions_angstrom": [[3.424, 7.214, -14.296], [5.798, 5.37, -14.209], [5.79, 9.056, -14.157], [3.488, 3.623, -14.1], [3.483, 0.149, -14.093], [5.901, 1.945, -14.047], [0.943, 7.193, -13.352], [1.173, 0.089, -13.234], [1.178, 3.74, -13.163], [4.03, 8.795, -12.444], [4.225, 5.557, -12.452], [4.117, 1.959, -12.355], [2.575, 6.986, -11.688], [5.819, 0.651, -11.363], [2.86, 0.101, -11.344], [0.256, 5.518, -11.318], [0.236, 8.637, -11.308], [2.982, 3.85, -11.31], [4.889, 4.189, -9.844], [2.447, 1.905, -9.824], [4.592, 9.64, -9.84], [1.928, 9.305, -9.76], [5.696, 7.11, -9.691], [6.178, 2.09, -9.627], [1.338, 4.214, -9.685], [3.388, 7.375, -9.576], [3.003, 1.807, -7.949], [4.622, 4.446, -7.931], [1.573, 9.736, -7.925], [4.638, 9.796, -7.911], [-0.01, 7.115, -7.854], [1.52, 4.451, -7.846], [6.114, 1.791, -7.792], [3.079, 7.112, -7.762], [3.082, 0.02, -7.297], [4.56, 2.671, -7.258], [0.022, 10.657, -7.291], [3.087, 5.329, -7.266], [6.133, 5.342, -7.232], [1.532, 7.987, -7.214], [1.506, 2.673, -7.186], [4.621, 8.022, -7.185], [0.013, -0.001, -5.372], [3.081, 0.013, -5.378], [1.53, 2.673, -5.319], [-0.011, 5.335, -5.342], [4.588, 2.672, -5.355], [3.076, 5.325, -5.358], [1.529, 7.999, -5.33], [4.618, 8.013, -5.315], [4.622, 9.788, -4.723], [1.542, 9.777, -4.724], [6.14, 1.774, -4.728], [4.604, 4.441, -4.716], [3.068, 1.778, -4.715], [1.536, 4.448, -4.714], [6.151, 7.112, -4.706], [3.073, 7.106, -4.72], [4.615, 9.77, -2.831], [1.538, 9.77, -2.831], [6.153, 1.776, -2.831], [4.615, 4.441, -2.831], [3.077, 1.776, -2.831], [1.538, 4.441, -2.831], [6.153, 7.105, -2.831], [3.077, 7.105, -2.831], [3.077, 8.882, -2.204], [6.153, 8.882, -2.204], [4.615, 0.888, -2.204], [3.077, 3.553, -2.204], [1.538, 0.888, -2.204], [6.153, 3.553, -2.204], [4.615, 6.217, -2.204], [1.538, 6.217, -2.204], [3.077, 8.882, -0.317], [6.153, 8.882, -0.317], [4.615, 0.888, -0.317], [3.077, 3.553, -0.317], [1.538, 0.888, -0.317], [6.153, 3.553, -0.317], [4.615, 6.217, -0.317], [1.538, 6.217, -0.317], [0.0, 0.0, 0.314], [3.077, 0.0, 0.314], [1.538, 2.664, 0.314], [0.0, 5.329, 0.314], [4.615, 2.664, 0.314], [3.077, 5.329, 0.314], [1.538, 7.993, 0.314], [4.615, 7.993, 0.314], [0.0, 0.0, 2.206], [3.077, 0.0, 2.206], [1.538, 2.664, 2.206], [0.0, 5.329, 2.206], [4.615, 2.664, 2.206], [3.077, 5.329, 2.206], [1.538, 7.993, 2.206], [4.615, 7.993, 2.206], [3.077, 8.882, 2.831], [6.153, 8.882, 2.831], [4.615, 0.888, 2.831], [3.077, 3.553, 2.831], [1.538, 0.888, 2.831], [6.153, 3.553, 2.831], [4.615, 6.217, 2.831], [1.538, 6.217, 2.831], [3.076, 8.879, 4.715], [6.155, 8.877, 4.711], [4.611, 0.887, 4.711], [3.077, 3.556, 4.718], [1.534, 0.888, 4.71], [6.153, 3.554, 4.722], [4.614, 6.22, 4.72], [1.538, 6.213, 4.72], [4.618, 9.767, 5.338], [1.536, 9.77, 5.339], [6.149, 1.775, 5.344], [4.615, 4.448, 5.355], [3.071, 1.779, 5.339], [1.54, 4.44, 5.362], [6.156, 7.103, 5.352], [3.072, 7.104, 5.354], [3.065, 1.778, 7.214], [4.622, 9.761, 7.213], [1.537, 9.773, 7.217], [6.14, 1.771, 7.226], [0.004, 7.101, 7.239], [4.616, 4.45, 7.245], [3.068, 7.102, 7.244], [1.542, 4.432, 7.26], [3.084, 10.659, 7.828], [4.598, 2.665, 7.85], [4.614, 7.989, 7.856], [-0.002, 10.654, 7.865], [1.534, 8.011, 7.876], [1.523, 2.643, 7.882], [0.006, 5.328, 7.888], [3.079, 5.329, 7.903], [3.107, 10.66, 9.691], [4.578, 2.67, 9.724], [4.611, 7.982, 9.739], [-0.004, 10.65, 9.766], [1.531, 8.037, 9.784], [1.502, 2.612, 9.78], [0.019, 5.328, 9.804], [3.081, 5.325, 9.828], [4.602, 9.758, 10.388], [3.075, 7.121, 10.414], [6.08, 1.754, 10.409], [1.573, 9.843, 10.403], [-0.003, 7.126, 10.413], [1.546, 4.378, 10.433], [3.069, 1.743, 10.448], [4.628, 4.404, 10.459], [2.312, 0.264, 12.582], [4.74, 1.751, 12.546], [2.495, 3.659, 12.606], [5.761, 4.269, 12.666], [2.591, 7.586, 12.709], [4.761, 9.537, 12.75], [5.9, 7.093, 12.784], [0.914, 9.248, 13.447], [0.833, 1.98, 13.265], [1.476, 5.63, 13.489], [4.138, 3.824, 14.345], [4.026, 0.408, 14.42], [4.139, 7.512, 14.452], [5.546, 5.655, 15.292], [1.809, 3.927, 15.316], [1.741, 0.356, 15.367], [1.776, 7.534, 15.352], [5.575, 2.144, 15.335], [5.517, 9.292, 15.421], [3.207, 5.7, 16.255], [3.179, 9.272, 16.343], [3.186, 2.127, 16.311], [0.127, 3.91, 17.091], [0.114, 7.478, 17.118], [0.13, 0.376, 17.181], [2.481, 3.911, 18.041], [2.474, 7.446, 18.069], [2.488, 0.354, 18.12], [4.843, 5.692, 18.053], [4.827, 9.237, 18.145], [4.829, 2.149, 18.111], [1.045, 5.68, 19.028], [1.042, 9.246, 19.1], [1.04, 2.119, 19.07], [4.106, 3.878, 19.854], [4.1, 7.524, 19.875], [4.138, 0.375, 19.898]]}}], "run_times": ["structure search with the learned potential PET-MAD, 2 runs (104 to 191 atoms): 572 to 962 s each on 16 vCPUs (AMD EPYC).", "r²SCAN relaxation in our DFT code, 2 runs (104 to 191 atoms): 91 to 137 s each on 16 vCPUs (Intel Xeon).", "r²SCAN single point in our DFT code (104 atoms): 299 s on 16 vCPUs (AMD EPYC).", "r²SCAN single point in our DFT code (191 atoms): 176 s on 16 vCPUs (AMD EPYC)."]}